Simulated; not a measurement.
{"formula": "Ni2B", "space_group": "P-1", "property": "orbital make-up of the electronic states", "method": {"name": "r²SCAN, with Löwdin's projections of the states", "program": "our DFT code", "known_error": "In our tests on 61 crystals, our DFT code and VASP agreed within 0.05 eV on a centre and 1 point on a share nine times in ten, but another choice of orbitals often changes a share by 10 to 60% of itself, and typically moves a centre by 0.1 eV, or by 0.3 for an early metal's d and 0.7 for a metal's p."}, "notes": ["Our DFT code projects the states on free atoms' orbitals, made orthogonal by Löwdin's method, and our own script averages over energy, so counts and shares are approximate.", "A shell's centre is the mean energy of the middle 80% of its filled states, over all its element's atoms, and its marks are the means around their 10% and 90% points. Its count includes its share of the bonds, so a formally empty shell has one too.", "Energies are from the Fermi level, and states are counted down to −12 eV, or −17 for B 2p. A shell may have gaps between its marks, so its centre is a mean and needn't be a level. Weight in a distant band can pull a mark far out, and the centre too.", "Densities of states are of both spins, and are converged to about 5%, except beside narrow peaks and in dips. Those at the Fermi level are averaged over about 0.1 eV, so beside a steep edge they take in its tail.", "The rest of the states lies in shells that aren't named, such as most elements' outer s, or in no orbital, as between the atoms. Most metals' empty p shells aren't projected on, so their neighbours' counts and shares take in part of that weight."], "values": {"filled_shells": {"Ni 3d": {"electrons_per_atom": 8.8, "centre_eV": -2.21, "lower_mark_eV": -4.5, "upper_mark_eV": -0.7}, "B 2p": {"electrons_per_atom": 2.8, "centre_eV": -5.1, "lower_mark_eV": -8.5, "upper_mark_eV": -2.0}}, "states_at_the_fermi_level_per_eV_per_atom": 0.45, "mean_states_per_eV_per_atom_in_ranges_from_the_fermi_level": {"−1.5 to 0 eV": 1.41, "−0.3 to 0 eV": 0.54, "0 to 0.3 eV": 0.4, "0 to 1.5 eV": 0.37}, "shares_at_the_fermi_level_percent": {"Ni 3d": 75, "B 2p": 16, "the rest": 9}, "states_at_the_fermi_level_per_eV_per_atom_of_its_element": {"Ni 3d": 0.51, "B 2p": 0.21}}, "structure": {"cell": {"a": 3.892, "b": 3.91, "c": 3.918, "alpha": 103.25, "beta": 102.05, "gamma": 97.4}, "sites": [["Ni", "2i", 0.0539, 0.3051, 0.2222], ["Ni", "2i", 0.4485, 0.189, 0.7872], ["B", "2i", 0.408, 0.6603, 0.6448]], "relaxed_in": "r²SCAN", "starting_structure": "a calculated one from the Alexandria database"}, "ground_state": {"method": "r²SCAN", "program": "our DFT code", "energy_above_hull_meV_per_atom": 93, "magnetic_order": "none"}, "notes_on_the_results": {"notes": ["Within 1.5 eV of the Fermi level the density of states, per eV and atom and averaged over about 0.1 eV, is highest (2.03) at −0.95 eV. Within 1.5 eV of the Fermi level it is lowest (0.30) at the upper end of that range.", "The remaining notes are on the crystal's structure and ground state.", "The crystal lies 93 meV per atom above another structure of this formula, a measured one (COD 1511265) in space group I4/mcm."]}, "run_times": {"this_property": ["Our DFT code, r²SCAN single point with density of states (6 atoms, 10×10×10 k-mesh, 18×18×18 k-mesh for the density of states): 61 s on 16 vCPUs (Intel Xeon)."]}}